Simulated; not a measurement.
{"formula": "TaNbCu2Al2", "space_group": "Amm2", "property": "relaxed structure and formation energy", "method": {"name": "r²SCAN", "program": "dft", "known_error": "On alloys and other crystals with few anions or none in our tests, it missed measured formation enthalpies by 0.05 eV per atom and volumes by 1.5% on average. Its competing phases and elements may have used any of our builds. Put on one zero, their energies agreed within 0.13 meV per atom in nine of ten, but about one magnetic run in fifty ended in another state."}, "notes": ["A learned potential took the relaxation's first steps, and DFT finished it. No distortion of lower symmetry was looked for, except any that an order of spins or orbitals brings, so the crystal may be unstable against one.", "The values with spin–orbit coupling rest on a further run, with no atom moved. All the others leave it out.", "The hull is built from a list of measured and predicted phases of these elements, in the same method. Most of those were relaxed by a learned potential and then loosely by DFT, which in a few left the potential's cell as it was.", "In our tests the cohesive energies of 22 transition metals missed by 0.4 eV per atom on average, and a compound carries its elements' errors in proportion.", "The states at the Fermi level are averaged over about 0.1 eV.", "A label such as Cu1 counts that element's sites, in the structure's order.", "The formation energy is relative to bcc Ta, bcc Nb, fcc Cu and fcc Al.", "Our list of phases has no other structure of this formula, so none was compared."], "structure": {"cell": {"a": 8.035, "b": 5.048, "c": 8.544}, "sites": [["Ta", "4c", 0.3115, 0, 0], ["Nb", "4c", 0.1831, 0, 0.3268], ["Cu", "2a", 0, 0, 0.8348], ["Cu", "2b", 0.5, 0, 0.5029], ["Cu", "4d", 0, 0.2391, 0.0747], ["Al", "4c", 0.2368, 0, 0.6587], ["Al", "4e", 0.5, 0.2419, 0.2578]], "relaxed_in": "r²SCAN", "before_relaxation": {"source": "a calculated one, made by putting other elements into a structure from the Materials Project or the Crystallography Open Database and relaxing it with the learned potential PET-OMat", "space_group": "Amm2", "cell": {"a": 8.09, "b": 5.07, "c": 8.576}, "sites": [["Ta", "4c", 0.3116, 0, 0], ["Nb", "4c", 0.1846, 0, 0.3255], ["Cu", "2a", 0, 0, 0.8333], ["Cu", "2b", 0.5, 0, 0.5027], ["Cu", "4d", 0, 0.2396, 0.0741], ["Al", "4c", 0.2372, 0, 0.6582], ["Al", "4e", 0.5, 0.2426, 0.2577]]}}, "values": {"formation_energy_eV_per_atom": -0.312, "energy_above_hull_meV_per_atom": 37, "cohesive_energy_eV_per_atom": 5.21, "band_gap_eV": 0.0, "states_at_fermi_level_per_eV_per_atom": 0.45, "unenhanced_sommerfeld_coefficient_mJ_per_K2_per_mol_of_atoms": 1.07, "density_g_per_cm3": 8.72, "volume_Å3_per_atom": 14.44, "magnetic_order": "none", "formation_energy_with_spin_orbit_eV_per_atom": -0.312, "band_gap_with_spin_orbit_eV": 0.0, "states_at_fermi_level_with_spin_orbit_per_eV_per_atom": 0.45, "dimensions_of_bonding": 3, "is_polar": true, "nearest_neighbours_Å": {"Cu–Cu": 2.38, "Cu–Al": 2.42, "Ta–Cu": 2.85, "Nb–Al": 2.87}, "neighbours": {"Ta": "5 Cu (2 at 2.85, 1 at 2.87 and 2 at 2.94 Å), 7 Al at 2.88 to 2.98 Å, 3 Nb (1 at 2.98 and 2 at 3.10 Å) and 1 Ta at 3.03 Å", "Nb": "5 Al (1 at 2.87, 2 at 2.88 and 2 at 2.94 Å), 7 Cu at 2.87 to 2.96 Å, 1 Nb at 2.94 Å and 3 Ta (1 at 2.98 and 2 at 3.10 Å)", "Cu1 and Cu3": "4 Cu at 2.38 to 2.63 Å, 2 Al at 2.42 to 2.43 Å, 2 Ta at 2.85 to 2.87 Å and 4 Nb at 2.87 to 2.92 Å [icosahedron]", "Cu2": "6 Al (2 at 2.42, 2 at 2.50 and 2 at 2.54 Å), 4 Ta at 2.94 Å and 2 Nb at 2.96 Å [icosahedron]", "Al1": "4 Cu (2 at 2.42, 1 at 2.43 and 1 at 2.50 Å), 2 Al at 2.62 Å, 3 Nb (1 at 2.87 and 2 at 2.94 Å) and 3 Ta (2 at 2.93 and 1 at 2.98 Å) [icosahedron]", "Al2": "2 Cu at 2.42 and 2.54 Å, 4 Al (1 at 2.44, 1 at 2.61 and 2 at 2.62 Å), 4 Ta (2 at 2.88 and 2 at 2.94 Å) and 2 Nb at 2.88 Å [icosahedron]"}, "lowest_mixture_of_other_formulas": [{"formula": "NbCuAl", "space_group": "Cmcm", "share_of_atoms": 0.5, "formation_energy_eV_per_atom": -0.367, "structure_is_from": "our own calculations"}, {"formula": "TaCuAl", "space_group": "Cmcm", "share_of_atoms": 0.5, "formation_energy_eV_per_atom": -0.33, "structure_is_from": "our own calculations"}], "energy_above_that_mixture_meV_per_atom": 37}, "notes_on_the_results": {"notes": ["No lower state came from starting with parallel or opposed spins."]}, "run_times": {"relaxation_and_ground_state": ["The learned potential PET-MAD, first guess at the structure, which DFT may not use (12 atoms): 16 s on 4 vCPUs (AMD EPYC).", "r²SCAN single point, 7 runs (12 atoms): from 13 s (180 k-points, light settings) to 35 s (480 k-points) on 4 vCPUs (AMD EPYC), summing to 2.8 min.", "r²SCAN single point, 5 runs (spin-polarised, light settings): from 12 s (12 atoms, 180 k-points) to 39 s (24 atoms, 90 k-points) on 16 vCPUs (AMD EPYC), summing to 2.2 min.", "r²SCAN relaxation (12 atoms, 256 k-points, 5 steps): 15 s on 16 vCPUs (AMD EPYC).", "r²SCAN single point with band energies (12 atoms, 288 k-points, bands at 219 k-points): 20 s on 16 vCPUs (AMD EPYC).", "r²SCAN single point with density of states (12 atoms, 108 k-points, 864-point k-mesh for the density of states): 13 s on 16 vCPUs (AMD EPYC).", "r²SCAN+SOC single point with density of states (12 atoms, 108 k-points, 864-point k-mesh for the density of states): 35 s on 16 vCPUs (AMD EPYC).", "Together these used 70 vCPU-minutes."]}}